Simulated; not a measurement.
{"formula": "C20H17NO8S2", "space_group": "P1", "property": "relaxed structure and formation energy", "method": {"name": "r²SCAN+rVV10", "program": "dft", "known_error": "On molecular and organic crystals with hydrogen in our tests, none with a Hubbard U, it put 14 formation energies 0.1 eV per atom below their measured enthalpies, and made volumes 5% too small, on average. Its competing phases and elements may have used any of our builds. Put on one zero, their energies agreed within 0.13 meV per atom in nine of ten, but about one magnetic run in fifty ended in another state."}, "notes": ["The hull is built from a list of measured and predicted phases of these elements, in the same method. Most of those were relaxed by a learned potential and then loosely by DFT, which in a few left the potential's cell as it was.", "The formation energy leaves out zero-point energy, which matters with so much hydrogen.", "The cohesive energy is relative to free atoms, and not to free molecules.", "An organic compound can lie far above the hull and still keep, since its bonds change only over high barriers.", "The groups are judged by their atoms' distances, and leave out bonds to metals.", "A label such as C1 counts that element's sites, in the structure's order.", "The formation energy is relative to graphite, H₂ molecules, O₂ molecules, N₂ molecules and orthorhombic S₈.", "Our list of phases has no other structure of this formula, so none was compared.", "In a crystal of molecules, the gap in r²SCAN+rVV10 was typically 35 to 45% narrower than by G₀W₀ in our tests."], "caution": "Some of these results are doubtful; see the notes after them.", "values": {"formation_energy_eV_per_atom": -0.228, "energy_above_hull_meV_per_atom": 325, "cohesive_energy_eV_per_atom": 4.97, "band_gap_eV": 2.8, "gap_is_direct": false, "least_direct_gap_eV": 2.83, "density_g_per_cm3": 1.55, "volume_Å3_per_atom": 10.34, "magnetic_order": "none", "covalent_groups_of_non_metals_per_formula_unit": {"C20H17NO8S2": 1}, "dimensions_of_bonding": 0, "is_polar": true, "nearest_neighbours_Å": {"C–H": 1.08, "O–N": 1.22, "C–C": 1.38, "C–O": 1.38, "O–S": 1.43}, "neighbours": {"C1, C3, C5, C6, C9, C10, C13, C14, C16, C17 and C18": "1 H at 1.08 Å and 2 C at 1.38 to 1.40 Å (C–C–C 118 to 121°)", "C2": "2 C at 1.39 and 1.40 Å and 1 N at 1.46 Å", "C4 and C15": "2 C at 1.39 Å (121 to 122° apart) and 1 S at 1.74 Å", "C7 and C12": "3 C at 1.40 to 1.50 Å", "C8 and C11": "3 H at 1.09 Å and 1 C at 1.50 Å", "C19 and C20": "2 C at 1.38 to 1.40 Å and 1 O at 1.38 to 1.39 Å", "H1, H2, H3, H4, H5, H6, H7, H8, H9, H10, H11, H12, H13, H14, H15, H16 and H17": "1 C at 1.08 to 1.09 Å", "O1 and O8": "1 C at 1.38 to 1.39 Å and 1 S at 1.64 to 1.65 Å (C–O–S 117°)", "O2, O4, O5 and O6": "1 S at 1.43 Å", "O3 and O7": "1 N at 1.22 to 1.23 Å", "N": "2 O at 1.22 and 1.23 Å (125° apart) and 1 C at 1.46 Å", "S1 and S2": "3 O (2 at 1.43 and 1 at 1.64 to 1.65 Å, the nearest two 121° apart) and 1 C at 1.74 Å"}, "lowest_mixture_of_other_formulas": [{"formula": "C", "share_of_atoms": 0.417}, {"formula": "H2O", "space_group": "R-3", "share_of_atoms": 0.406, "formation_energy_eV_per_atom": -1.067, "structure_is_from": "the Materials Project"}, {"formula": "(NH4)2SO4", "space_group": "Pna2_1", "share_of_atoms": 0.117, "formation_energy_eV_per_atom": -0.92, "structure_is_from": "the Materials Project"}, {"formula": "(NH4)2S5", "space_group": "P2_1/c", "share_of_atoms": 0.039, "formation_energy_eV_per_atom": -0.3, "structure_is_from": "the Materials Project"}, {"formula": "S", "share_of_atoms": 0.021}], "energy_above_that_mixture_meV_per_atom": 325}, "measured": ["The calculation began from the structure of COD 2219357 (Ji et al., Acta Crystallographica E, 2008, doi:10.1107/S1600536808026573).", "Measured: volume 11.26 Å³/atom (294 K, diffraction)."], "structure": {"cell": {"a": 7.465, "b": 8.05, "c": 8.665, "alpha": 94.41, "beta": 102.74, "gamma": 100.13}, "sites": [["C", "1a", 0, 0, 0], ["C", "1a", 0.0137, 0.9234, 0.8553], ["C", "1a", 0.2488, 0.6433, 0.2569], ["C", "1a", 0.2927, 0.4845, 0.2279], ["C", "1a", 0.3344, 0.7794, 0.1932], ["C", "1a", 0.4226, 0.461, 0.139], ["C", "1a", 0.4603, 0.7585, 0.0987], ["C", "1a", 0.4741, 0.2855, 0.7124], ["C", "1a", 0.5057, 0.5987, 0.075], ["C", "1a", 0.5071, 0.5923, 0.6608], ["C", "1a", 0.5455, 0.9065, 0.0263], ["C", "1a", 0.5565, 0.4341, 0.6394], ["C", "1a", 0.5889, 0.7307, 0.5968], ["C", "1a", 0.6846, 0.4147, 0.5466], ["C", "1a", 0.7209, 0.7088, 0.5097], ["C", "1a", 0.7681, 0.551, 0.4823], ["C", "1a", 1.005, 0.2669, 0.8879], ["C", "1a", 1.0156, 0.1875, 0.7431], ["C", "1a", 0.9978, 0.1719, 0.0143], ["C", "1a", 1.0221, 0.016, 0.726], ["H", "1a", -0.0097, 0.9269, 0.0985], ["H", "1a", 0.1503, 0.6605, 0.3285], ["H", "1a", 0.305, 0.9045, 0.2187], ["H", "1a", 0.3872, 0.322, 0.7898], ["H", "1a", 0.3883, 0.1854, 0.6197], ["H", "1a", 0.4028, 0.6071, 0.7273], ["H", "1a", 0.4588, 0.3373, 0.1222], ["H", "1a", 0.436, -0.0377, -0.0447], ["H", "1a", 0.5854, 0.2308, 0.7823], ["H", "1a", 0.6322, 0.8682, 0.9495], ["H", "1a", 0.5501, 0.8534, 0.6124], ["H", "1a", 0.6087, 0.5831, 0.0071], ["H", "1a", 0.6318, 1.0061, 0.1193], ["H", "1a", 0.7176, 0.2908, 0.5234], ["H", "1a", 0.8693, 0.5354, 0.4129], ["H", "1a", 1.0009, 0.401, 0.9022], ["H", "1a", 1.0218, 0.2577, 0.6422], ["O", "1a", 0.0346, 0.9398, 0.5818], ["O", "1a", 0.106, 0.3646, 0.4315], ["O", "1a", 0.123, 0.6901, 0.7704], ["O", "1a", 0.2772, 0.1759, 0.3039], ["O", "1a", 0.7392, 1.0191, 0.4377], ["O", "1a", 0.9084, 0.8306, 0.3073], ["O", "1a", 0.9229, 0.6554, 0.9185], ["O", "1a", 0.9817, 0.2502, 0.1579], ["N", "1a", 0.0196, 0.7428, 0.8457], ["S", "1a", 0.1745, 0.3106, 0.2983], ["S", "1a", 0.8397, 0.883, 0.4407]], "relaxed_in": "r²SCAN+rVV10", "before_relaxation": {"source": "a measured one from the Crystallography Open Database", "space_group": "P1", "cell": {"a": 7.926, "b": 8.244, "c": 8.709, "alpha": 98.32, "beta": 96.18, "gamma": 103.92}, "sites": [["C", "1a", 0, 0, 0], ["C", "1a", 0.001, 0.923, 0.8473], ["C", "1a", 0.229, 0.6433, 0.2795], ["C", "1a", 0.2688, 0.494, 0.2351], ["C", "1a", 0.3133, 0.788, 0.2242], ["C", "1a", 0.3989, 0.4797, 0.138], ["C", "1a", 0.437, 0.7754, 0.1196], ["C", "1a", 0.4455, 0.2432, 0.6805], ["C", "1a", 0.4758, 0.6248, 0.082], ["C", "1a", 0.4927, 0.5502, 0.6529], ["C", "1a", 0.5166, 0.9382, 0.0614], ["C", "1a", 0.541, 0.4004, 0.6196], ["C", "1a", 0.5788, 0.6952, 0.5986], ["C", "1a", 0.67, 0.3935, 0.5272], ["C", "1a", 0.7072, 0.6864, 0.5093], ["C", "1a", 0.7564, 0.5341, 0.4726], ["C", "1a", 0.9775, 0.2551, 0.902], ["C", "1a", 0.9844, 0.1784, 0.7538], ["C", "1a", 0.9918, 0.1645, 0.0227], ["C", "1a", 0.9984, 0.0108, 0.7216], ["H", "1a", 0.0047, 0.9413, 0.0832], ["H", "1a", 0.146, 0.6494, 0.3465], ["H", "1a", 0.2886, 0.8915, 0.2555], ["H", "1a", 0.351, 0.2679, 0.7318], ["H", "1a", 0.3991, 0.1508, 0.5941], ["H", "1a", 0.4022, 0.5548, 0.7119], ["H", "1a", 0.4309, 0.3787, 0.1133], ["H", "1a", 0.4392, 0.0115, 0.0696], ["H", "1a", 0.5266, 0.2123, 0.7537], ["H", "1a", 0.5325, 0.9113, 0.9538], ["H", "1a", 0.5481, 0.7968, 0.6237], ["H", "1a", 0.5585, 0.6182, 0.0149], ["H", "1a", 0.6283, 0.9944, 0.124], ["H", "1a", 0.6995, 0.2914, 0.5011], ["H", "1a", 0.8458, 0.5287, 0.4126], ["H", "1a", 0.9637, 0.3647, 0.9213], ["H", "1a", 0.9798, 0.239, 0.6719], ["O", "1a", 0.0053, 0.9331, 0.5728], ["O", "1a", 0.0957, 0.3547, 0.4433], ["O", "1a", 0.1252, 0.711, 0.7464], ["O", "1a", 0.2507, 0.1851, 0.2902], ["O", "1a", 0.7266, 0.9935, 0.4638], ["O", "1a", 0.8854, 0.8187, 0.3028], ["O", "1a", 0.9232, 0.6468, 0.8933], ["O", "1a", 0.9824, 0.2442, 0.1791], ["N", "1a", 0.0218, 0.7461, 0.8259], ["S", "1a", 0.1591, 0.3104, 0.3011], ["S", "1a", 0.8238, 0.867, 0.4454]]}}, "notes_on_the_results": {"notes": ["DFT reaches this structure both by itself and after a learned potential has taken the relaxation's first steps. No distortion of lower symmetry was looked for, except any that an order of spins or orbitals brings, so the crystal may be unstable against one.", "The crystal's relaxation moved far from the starting structure.", "Its volume ends 8% smaller than in the measured structure from which it began. The calculation leaves out thermal and zero-point expansion.", "The strongest bonds, judged by their lengths, form separate C₂₀H₁₇O₈NS₂ groups, and the shortest contact between those is H–O at 2.19 Å. Between atoms other than H it is C–O at 3.23 Å.", "No moments survive from a start with parallel spins.", "The band gap is indirect, from the zone-boundary point k = (0.5, 0, −0.5) to the zone-boundary point k = (−0.5, 0.5, 0.5). The least direct gap lies at the zone-boundary point k = (0, 0.5, −0.5). Here k is in the reciprocal axes of the conventional cell."]}, "run_times": {"relaxation_and_ground_state": ["The learned potential PET-MAD, first guess at the structure, which DFT may not use (48 atoms): 50 s on 4 vCPUs (AMD EPYC).", "r²SCAN+rVV10 single point, 2 runs (48 atoms, 18 k-points, spin-polarised): 24 to 34 s each on 16 vCPUs (Intel Xeon).", "r²SCAN+rVV10 relaxation, 5 runs (48 atoms): from 12 s (3×3×3 k-mesh, 2 steps) to 86 s (18 k-points, 17 steps) on 16 vCPUs, summing to 3.6 min.", "r²SCAN+rVV10 single point with band energies, 3 runs (48 atoms, 3×3×3 k-mesh): from 24 s (bands at 30 k-points) to 54 s (bands at 108 k-points) on 16 vCPUs (Intel Xeon), summing to 2.0 min.", "Together these used 1.8 vCPU-hours."]}}